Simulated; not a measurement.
{"formula": "Sc3Co2Ge7", "space_group": "Cmmm", "property": "plasma frequency and Fermi velocity", "method": {"name": "r²SCAN", "program": "The DFT code and BoltzTraP2 26.3.1", "known_error": "In our tests on 28 metals, its plasma frequencies missed the measured ones by 13% in the median and were mostly too high, most of all in the magnets Fe and FeSn, at 1.7 and 2.6 times the measured."}, "notes": ["BoltzTraP2 interpolated the bands from 1224 irreducible k-points. The sums over the Fermi surface are at 300 K, without spin–orbit coupling. The plasma frequency is Drude's, unscreened. All electrons are taken to have one mean free path λ, which isn't calculated. Correlations that make electrons heavier are left out.", "The remaining notes are on the crystal's structure and ground state.", "r²SCAN puts the magnetic metals Cr, Fe and Co too low in energy beside many of their compounds, so one that has been made can seem unstable, most of all where that element is among its competing phases."], "values": {"plasma_frequency_eV": 3.7, "rms_fermi_velocity_1e5_m_per_s": 4.22, "resistivity_times_mean_free_path_1e-16_ohm_m2": 16.3, "lowest_plasma_frequency_eV": 2.18, "highest_plasma_frequency_eV": 4.36, "resistivity_times_mean_free_path_along_best_axis_1e-16_ohm_m2": 12.3, "resistivity_times_mean_free_path_along_worst_axis_1e-16_ohm_m2": 39.8}, "structure": {"cell": {"a": 4.106, "b": 24.311, "c": 4.014}, "sites": [["Sc", "2a", 0, 0, 0], ["Sc", "4j", 0, 0.3161, 0.5], ["Co", "4i", 0, 0.1293, 0], ["Ge", "2c", 0.5, 0, 0.5], ["Ge", "4i", 0, 0.221, 0], ["Ge", "4i", 0, 0.4107, 0], ["Ge", "4j", 0, 0.0871, 0.5]], "relaxed_in": "r²SCAN", "starting_structure": "a calculated one from the Alexandria database"}, "ground_state": {"method": "r²SCAN", "program": "dft", "energy_above_hull_meV_per_atom": 71, "magnetic_order": "none"}, "notes_on_the_results": {"notes": ["The plasma frequency is 4.36 eV along a, 4.17 along c and 2.18 along b, with a root mean square of 3.70. On their own k-mesh, these sums have 0.49 states per eV and atom at the Fermi level.", "The resistivity times λ is 12.3 × 10⁻¹⁶ Ω m² along a, 12.9 along c and 39.8 along b, with a harmonic mean of 16.3."]}, "run_times": {"this_property": ["r²SCAN single point with band energies, 7 runs (12 atoms, 240 k-points): from 9 s (bands at 90 k-points) to 36 s (bands at 1,224 k-points) on 16 vCPUs (AMD EPYC), summing to 2.5 min.", "BoltzTraP2, band interpolation and Boltzmann transport, 4 runs (12 atoms, 6 bands): from 4 s (192 irreducible k-points) to 11 s (1,224 irreducible k-points) on 4 vCPUs (AMD EPYC), summing to 25 s.", "Together these used 41 vCPU-minutes."]}}